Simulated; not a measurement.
{"formula": "Sr2MnAlO5", "space_group": "Ima2", "property": "relaxed structure and formation energy", "method": {"name": "r²SCAN+U (U = 1.7 eV on Mn)", "program": "dft", "known_error": "On oxides and halides with a U in our tests, it missed measured formation enthalpies by 0.03 eV per atom and volumes by 1% on average. Its competing phases and elements may have used any of our builds. Put on one zero, their energies agreed within 0.13 meV per atom in nine of ten, but about one magnetic run in fifty ended in another state."}, "notes": ["A learned potential took the relaxation's first steps, and DFT finished it. No distortion of lower symmetry was looked for, except any that an order of spins or orbitals brings, so the crystal may be unstable against one.", "The hull is built from a list of measured and predicted phases of these elements, in the same method. Most of those were relaxed by a learned potential and then loosely by DFT, which in a few left the potential's cell as it was.", "The energies of the metals with a U, and of O₂, F₂ and Cl₂, each have a shift that is fitted to measured formation enthalpies.", "A label such as O1 counts that element's sites, in the structure's order.", "The formation energy is relative to fcc Sr (ferromagnetic in r²SCAN, unlike the real metal; the moments lower that metal by about 8 meV per Sr atom), Mn's fitted energy, fcc Al and O₂'s fitted energy.", "Our list of phases has no other structure of this formula, so none was compared.", "In our tests on oxides, the gap in r²SCAN with a U missed measured ones by 0.5 eV on average, and was about as often too wide as too narrow.", "r²SCAN+U can choose the wrong magnetic order, or give one to a crystal that really has none."], "caution": "Some of these results are doubtful; see the notes after them.", "structure": {"cell": {"a": 15.853, "b": 5.549, "c": 5.356}, "sites": [["Sr", "8c", 0.1144, 0.0157, 0], ["Mn", "4a", 0, 0, 0.4969], ["Al", "4b", 0.25, 0.5732, 0.0316], ["O", "4b", 0.25, 0.657, 0.3524], ["O", "8c", 0.0065, 0.7481, 0.248], ["O", "8c", 0.15, 0.0531, 0.4809]], "relaxed_in": "r²SCAN+U (U = 1.7 eV on Mn)", "before_relaxation": {"source": "a guess, made by putting other elements into another crystal's structure, and relaxing or resizing it with learned potentials", "space_group": "Ima2", "cell": {"a": 15.49, "b": 5.629, "c": 5.397}, "sites": [["Sr", "8c", 0.1139, 0.0166, 0], ["Mn", "4a", 0, 0, 0.4965], ["Al", "4b", 0.25, 0.5729, 0.0287], ["O", "4b", 0.25, 0.6688, 0.3413], ["O", "8c", 0.0079, 0.748, 0.2476], ["O", "8c", 0.1485, 0.0576, 0.483]]}}, "values": {"formation_energy_eV_per_atom": -2.978, "energy_above_hull_meV_per_atom": 3, "band_gap_eV": 1.47, "gap_is_direct": false, "least_direct_gap_eV": 1.62, "density_g_per_cm3": 4.75, "volume_Å3_per_atom": 13.09, "magnetic_order": "antiferromagnetic", "kind_of_order_is_decided_in_this_method": true, "net_moment_μB_per_formula_unit": 0.0, "dimensions_of_bonding": 3, "is_polar": true, "nearest_neighbours_Å": {"Al–O": 1.75, "Mn–O": 1.93, "Sr–O": 2.46}, "neighbours": {"Sr": "8 O at 2.46 to 2.84 Å [1 more O at 3.21 Å]", "Mn": "6 O (4 at 1.93 and 2 at 2.40 Å) [MnO₆ octahedron, uneven bonds, angles 87 to 93°]", "Al": "4 O (2 at 1.75 and 2 at 1.78 Å) [AlO₄ tetrahedron, angles 105 to 129°]", "O1": "2 Al at 1.78 Å (138° apart) and 2 Sr at 2.48 Å", "O2": "2 Mn at 1.93 Å (174° apart) and 4 Sr (2 at 2.63, 1 at 2.67 and 1 at 2.68 Å)", "O3": "1 Al at 1.75 Å, 1 Mn at 2.40 Å and 3 Sr (1 at 2.46, 1 at 2.65 and 1 at 2.84 Å)"}, "shortest_distances_of_other_pairs_Å": {"Sr–Mn": 3.22, "Sr–Al": 3.27, "Al–Al": 3.32, "Sr–Sr": 3.63, "Mn–Mn": 3.86, "Mn–Al": 3.99}, "lowest_mixture_of_other_formulas": [{"formula": "Sr3Al4O9", "space_group": "P-1", "share_of_atoms": 0.444, "formation_energy_eV_per_atom": -3.38, "structure_is_by_analogy": true}, {"formula": "Sr2Mn2O5", "space_group": "Pbam", "share_of_atoms": 0.375, "formation_energy_eV_per_atom": -2.611, "structure_is_from": "the Materials Project"}, {"formula": "Sr4Mn2O7", "space_group": "P2_1/c", "share_of_atoms": 0.181, "formation_energy_eV_per_atom": -2.769, "structure_is_by_analogy": true}], "energy_above_that_mixture_meV_per_atom": 3}, "notes_on_the_results": {"notes": ["Through its 8 O, Sr shares faces with 3 Sr and 3 Mn, edges with 1 Mn and 1 Al, and corners with 9 Sr and 3 Al. Through its 6 O, Mn shares faces with 6 Sr, edges with 2 Sr, and corners with 4 Mn (Mn–O–Mn 174°) and 2 Al. Through its 4 O, Al shares edges with 2 Sr, and corners with 6 Sr, 2 Mn and 2 Al (Al–O–Al 138°).", "The relaxed crystal is itself among the listed phases, one built by analogy with a form of Sr₂MnGaO₅.", "Against the structure on which the magnetic orders were first compared, the lowest one's relaxation strains the crystal by up to 2.3% and shifts atoms by up to 0.07 Å.", "Occupations of the d shells' natural orbitals, out of 1 for each spin, with U = 1.7 eV on Mn: Mn, majority 1.00 × 2, 0.99, 0.98, 0.43 and minority 0.25, 0.13, 0.12, 0.09 × 2.", "The electrons with a U may settle in several states, and this is the lowest that a search found in this cell.", "The band gap is indirect, from the zone-boundary point k = (0.5, 0.5, 0) to Γ. The least direct gap lies at Γ. Here k is in the reciprocal axes of the conventional cell."]}, "run_times": {"relaxation_and_ground_state": ["The learned potential PET-OMat, first guess at the structure, which DFT may not use (18 atoms): 8 s on 4 vCPUs (Intel Xeon).", "r²SCAN+U single point, 5 runs (18 atoms, spin-polarised): from 21 s (24 k-points, light settings) to 30 s (72 k-points, light settings) on 4 vCPUs (AMD EPYC), summing to 2.0 min.", "r²SCAN+U single point, 11 runs (spin-polarised): from 15 s (18 atoms, 72 k-points, light settings) to 97 s (72 atoms, 32 k-points, light settings) on 16 vCPUs (AMD EPYC), summing to 5.7 min.", "r²SCAN+U search for the lowest filling of the orbitals, 2 runs (18 atoms, 9 k-points, spin-polarised, light settings): 12 to 15 s each on 4 vCPUs (AMD EPYC).", "r²SCAN+U relaxation, 2 runs (18 atoms, spin-polarised): 22 s (36 k-points, 6 steps) and 35 s (200 k-points, 5 steps) on 16 vCPUs (AMD EPYC).", "r²SCAN+U single point with band energies, 3 runs (18 atoms, 200 k-points, spin-polarised): from 28 s (bands at 20 k-points) to 51 s (bands at 88 k-points) on 16 vCPUs (AMD EPYC), summing to 1.9 min.", "Together these used 2.4 vCPU-hours."]}}